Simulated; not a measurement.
{"formula": "Ga3AlN4", "space_group": "P-43m", "property": "point defect", "of": {"defect": "Ga on Al's site"}, "method": {"name": "DD-RSH-CAM supercell at one k-point, with the atoms held where r²SCAN left them after a search in PBEsol, and corrected for its size", "program": "VASP 6.6.1, with our DFT code for the band gap and the permittivities, and pydefect 0.10.1 for the correction", "known_error": "This sort of defect wasn't checked systematically, but donors' levels deeper than 0.1 eV were 0.4 eV from measured ones on average, and anion vacancies' 0.2 eV."}, "notes": ["An electron that might trap itself beside it wasn't sought. Only the nearest neighbours are listed, so longer bonds may be left out.", "The remaining notes are on the crystal's structure and ground state.", "The gap in r²SCAN is typically 20 to 30% too narrow, by our tests."], "values": {"host_band_gap_eV": 4.14, "stable_charges": [0], "transition_levels": []}, "structure": {"cell": {"a": 4.466}, "sites": [["Ga", "3c", 0, 0.5, 0.5], ["Al", "1a", 0, 0, 0], ["N", "4e", 0.2447, 0.2447, 0.2447]], "relaxed_in": "r²SCAN", "starting_structure": "a calculated one from the Open Quantum Materials Database"}, "ground_state": {"method": "r²SCAN", "program": "our DFT code", "energy_above_hull_meV_per_atom": 12, "magnetic_order": "none"}, "notes_on_the_results": {"notes": ["Charges from +2 to −2 were calculated, in a supercell of 72 atoms whose images lie 10.0 Å apart. There, at one mean-value k-point, away from Γ, VASP relaxed 13 defect structures with PBEsol, and then, with r²SCAN, the best at each charge that the defect held. A relaxation stops, often at its first step in the second functional, once it is predicted to gain under 4 meV more in the first or 8 meV in the second, and that gain is counted. One that runs out of steps may have up to 50 meV left. The size correction (after Kumagai and Oba) uses a static permittivity of 9.4.", "VASP then ran DD-RSH-CAM on one of the defect's structures and on the perfect cell, with the atoms held. Those are the states that were stable in r²SCAN or might become so, and the hybrid hasn't tested any other charge. The valence-band top is the perfect cell's highest level, moved by r²SCAN's step from its k-point to the true top, and the gap of 4.1 eV is DD-RSH-CAM's by our DFT code. DD-RSH-CAM's share of exact exchange falls from 100% at short range to 20% at long range, which is the inverse of the crystal's electronic permittivity, and is half way between at 0.3 Å.", "The defect is neutral at every Fermi level, with no level found in the gap. No positive state was found to be stable in the gap. No negative state was found to be stable in the gap.", "Counting from the valence-band top, the study from r²SCAN's energies, in HSE06's gap of 3.6 eV, has no level in the gap.", "At a charge of 0, it has 4 N at 1.96 Å, where Al had 4 N at 1.89 Å.", "The remaining notes are on the crystal's structure and ground state.", "Another structure of this formula, one from the Materials Project in space group Pm, lies 8 meV per atom below the crystal."]}, "run_times": {"this_property": ["Our DFT code, r²SCAN DFPT permittivity and Born charges with their ground state (8 atoms, 256 k-points, further k-points of its own for the field's response): 15 s on 4 vCPUs (AMD EPYC).", "Our DFT code, RPA@r²SCAN dielectric matrix at one q-point with its ground state (8 atoms, 4 k-points, 799 empty bands, 150 eV screening cutoff): 7 s on 4 vCPUs (AMD EPYC).", "Our DFT code, DD-RSH-CAM single point (8 atoms, 5×5×5 k-mesh): 12 s on 16 vCPUs (AMD EPYC).", "Our DFT code, r²SCAN single point (8 atoms, 5×5×5 k-mesh): 5 s on 4 vCPUs (AMD EPYC).", "Our DFT code, HSE06 single point (8 atoms, 5×5×5 k-mesh): 6 s on 16 vCPUs (AMD EPYC).", "Our DFT code, r²SCAN single point with band energies (8 atoms, 256 k-points, bands at 4 k-points): 6 s on 4 vCPUs (AMD EPYC).", "Our DFT code, r²SCAN DFPT Γ-point phonons, permittivity and Born charges with their ground state (8 atoms, 256 k-points, further k-points of its own for the field's response): 11 s on 16 vCPUs (AMD EPYC).", "pydefect, finite-size charge corrections, 14 runs: 2 to 3 s each on 4 vCPUs (AMD EPYC), summing to 29 s.", "Its runs, timed or not, include those on the perfect crystal, and the semilocal search for the defect's structures."]}}